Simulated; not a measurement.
{"fragment": "AlH(CH3)", "formula": "AlCH4", "covered_by": "hfac*, 4 in the cell, or 2.2 a nm²", "abbreviations": {"hfac": "hexafluoroacetylacetonate, C5HO2F6"}, "face": "θ-CuAl₂(001)", "about": "Part of a network of reactions for the thermal atomic layer deposition of CuAl2 on itself. The slab was cut from the crystal at rev-vdW-DF2's lattice (a = 6.044, c = 4.870 Å), and is 7.1 Å thick, with its lowest 55% of atoms held and Al outermost. In rev-vdW-DF2 it had the lowest surface energy of 29 endings of 9 low-index faces that aren't polar, each in its smallest cell, at chemical potentials midway between those of the film's equilibria with its two neighbouring solids. In rev-vdW-DF2's tests of this slab with Cl, CO and an adatom, a finer k-mesh than the energies' moved an energy of adsorption by up to 0.07 eV (5.8%), a wider cell (where the site was the same) by 0.02 eV (1.8%), and more held layers by 0.10 eV (8.0%), where the percentages are of those energies' mean size. The film is taken to be this form of the crystal, though it may grow in another, or be amorphous.", "method": "Plane-wave PAW DFT in our DFT code. rev-vdW-DF2 made the structures and vibrations, from starts that learned potentials proposed, and r²SCAN+rVV10, optB88-vdW and RPBE are single points on those structures. optB88-vdW is close kin to rev-vdW-DF2, so their agreement shows little. RPBE has no dispersion, so it binds large fragments too weakly, to the slab and to each other. A star marks what is adsorbed. Energies are electronic, with no zero-point energy unless they say so. PET-MAD ran with D3 dispersion. The slab is Al80Cu30, with its lowest 60 atoms held, in a cell of 1.83 nm² by 25 Å, with a dipole correction. Its k-mesh is 2×2 shifted for structures and 3×3 for energies, which are extrapolated from a Gaussian smearing of 0.2 eV. Each energy had a search for lower electronic states. rev-vdW-DF2's also tested for a magnet, and the other methods have spin only where it found one. In a bond or a structure the slab's atoms are marked (s) and the layer's (l), and z is from the slab's highest atom under the layer alone. Atoms count as bonded within 1.22 times the sum of their covalent radii plus 0.1 Å, and hollows of different stacking aren't told apart. Wavenumbers are with the slab held still, so by the reduced mass the stretch of a bond to one of its atoms is too low, by up to about half where that atom is much the lighter. The layer is held still too, so the stretch of a heavy atom's bond to one of its light atoms can be several times too low. The layer's copies are spectators, and whatever the equation names is added to them. Every structure has that same count, which stay whole on the slab but are arranged anew, and its energy is taken against the layer alone, as its own search arranged it, which needn't be the lowest way. What is added can squeeze the spectators into the rest of a small cell, which can cost more than on a wide face at this coverage. Only a metal atom that is added, bare or in a complex, may bond to spectators, and not if one of its ligands is their like. Any other bond to one counts as another species, and so as another step. Whether such a layer would form, or last at a process's temperature, isn't tested here.", "the_layer_alone_in_rev-vdW-DF2": {"copies_by_their_bonds": {"C to 1 Al; O to 1 Al; O to 2 Al": 2, "C to 1 Al; O to 2 Al (×2)": 2}}, "known_errors": ["Against 9 binding energies of H, O and small molecules on Ru, Rh and Ir, derived from measurements, the mean absolute error was 0.33 eV (29% of the mean size) in rev-vdW-DF2, 0.49 (43%) in r²SCAN+rVV10, 0.33 (29%) in optB88-vdW and 0.29 (25%) in RPBE. In rev-vdW-DF2, all of them were too strong. RPBE's error is mostly that of NH₃ and two alkanes, which it binds too weakly or not at all. In rev-vdW-DF2, 7 differences between them of over 0.2 eV (0.61 on average) were 25% off, and 100% had the right sign. So rev-vdW-DF2 missed our pass mark (0.2 eV and 25%, with differences under 50% off and 85% right in sign). Trends between faces are barely tested. No measured case had a halogen, a precursor or a large ligand, or was on Mo or a compound.", "In all 26 whole reactions that were checked against tabulated enthalpies (of metal halides, carbonyls and RuO₄), all four methods put the way from the gaseous precursor to the film too far uphill, by a mean 1.6 to 1.9 eV a molecule (47% to 57% of the mean size). Their spread doesn't show this error, and how it's shared among the steps is unknown.", "That check is of clean faces. Among spectators only two values were checked, water's binding among O on Ru and CO's barrier to burning among O on Rh (with 0.44 of a layer, against the measured 0.5), and the mean absolute error was 0.18 eV (20% of the mean size) in rev-vdW-DF2, 0.33 (37%) in r²SCAN+rVV10, 0.18 (21%) in optB88-vdW and 0.27 (30%) in RPBE. These are too few for a pass.", "A lower arrangement may exist. A fragment that is no step's reactant has seldom had such a start.", "Of 161 random states and tops on covered faces, a search twice as long from another seed found one lower by over 0.1 eV for 29 (18%), by 1.12 eV at most, and only a higher one for 25. It found one for 1 of the 2 that had none.", "In 14 random cases with no spin in the narrower cells, VASP's r²SCAN+rVV10 gave the saddles' heights over their two ends within 0.008 eV of this program's on average (1.0% of their mean size), and 0.04 eV at worst."], "search": "The learned potential PET-MAD relaxed 56 starts, and then 32 changes to the lowest. Some were set aside, as a spectator broke up (10 starts); it broke up (2 starts); one of the slab's atoms left its site (1 start). Another learned potential relaxed the lowest again. DFT relaxed 5 of the proposed structures.", "reaction": "Al(solid) + CH4(g) → AlH(CH3)*", "its_energy_eV": {"covered": {"rev-vdW-DF2": -0.2, "r²SCAN+rVV10": -0.18, "optB88-vdW": -0.48, "RPBE": 0.33, "range": "0.81 eV, 272% of their mean size (0.30 eV without RPBE)", "signs": "differ, but only by RPBE's"}, "clean": {"rev-vdW-DF2": 0.0, "r²SCAN+rVV10": 0.04, "optB88-vdW": -0.22, "RPBE": 0.23}}, "rise_from_the_clean_face_eV": {"rev-vdW-DF2": -0.2, "r²SCAN+rVV10": -0.22, "optB88-vdW": -0.26, "RPBE": 0.1, "range": "0.36 eV, 185% of their mean size (0.06 eV without RPBE)", "signs": "differ, but only by RPBE's"}, "in_rev-vdW-DF2": {"bonded": "Al to 3 Al; H to 1 Al", "bonded_on_the_clean_face": "Al to 3 Al; H to 1 Al", "bonds_to_the_slab_Å": {"Al1–Al(s)": [2.62, 2.62, 2.95], "H6–Al(s)": [1.71]}, "own_bonds_Å": {"Al1–C2": 1.96, "C2–H3": 1.1, "C2–H4": 1.1, "C2–H5": 1.1, "Al1–H6": 1.75}, "bader_charge_e": 0.18, "bader_charges_e": {"Al1": 1.64, "C2": -0.71, "H3": 0.02, "H4": 0.02, "H5": 0.01, "H6": -0.81}, "work_function_eV": {"the_layer_alone": 5.09, "with_it": 5.02}, "wavenumbers_cm-1": "80 86 140 164 179 200 499 624 641 649 1098 1165 1392 1394 1517 2939 3016 3026", "to_the_nearest_spectators_Å": ["H6–O(l) 2.77", "Al1–F(l) 3.61", "Al1–F(l) 3.67"], "structure_Å": "Al1 0.00 0.00 1.72; C2 0.10 0.26 3.66; H3 0.76 -0.50 4.11; H4 -0.90 0.16 4.11; H5 0.50 1.25 3.91; H6 -0.63 -1.61 1.46; Al(s) -1.47 1.09 -0.16; Al(s) 1.86 -0.01 -0.13; Al(s) -0.78 -2.15 -0.15; O(l) 0.50 -4.14 1.52; F(l) -1.63 2.96 3.00; F(l) 3.26 1.13 2.97"}, "notes": ["Some of the clean face's values are from a cell of another width."], "run_times": ["a search for a fragment's layers with the learned potential PET-MAD (208 atoms): 3,384 s on 16 vCPUs (AMD EPYC).", "anneals by molecular dynamics, and relaxations with a learned potential, and not DFT (166 atoms): 98 s on one shared H100.", "relaxations with a learned potential, and not DFT, 2 runs (166 to 172 atoms): 2 to 3 s each on one shared H100.", "rev-vdW-DF2 relaxation of a slab in our DFT code, 10 runs (166 to 172 atoms): 53 to 328 s each on 16 vCPUs (AMD EPYC).", "rev-vdW-DF2 single point on a slab in our DFT code, with a search for lower electronic states, 5 runs (166 to 172 atoms): 74 to 626 s each on 16 vCPUs (AMD EPYC, Intel Xeon).", "a search for a fragment's poses with the learned potential PET-MAD (116 atoms): 326 s on 16 vCPUs (AMD EPYC).", "a search for a fragment's poses among spectators with the learned potential PET-MAD (172 atoms): 1,139 s on 16 vCPUs (AMD EPYC).", "r²SCAN+rVV10 single point on a slab in our DFT code, with a search for lower electronic states, 3 runs (166 to 172 atoms): 348 to 480 s each on 16 vCPUs (AMD EPYC).", "optB88-vdW single point on a slab in our DFT code, with a search for lower electronic states, 3 runs (166 to 172 atoms): 88 to 175 s each on 16 vCPUs (AMD EPYC).", "RPBE single point on a slab in our DFT code, with a search for lower electronic states, 3 runs (166 to 172 atoms): 89 to 178 s each on 16 vCPUs (AMD EPYC, Intel Xeon).", "rev-vdW-DF2 force constants of an adsorbate by finite differences in our DFT code (172 atoms): 1,238 s on 16 vCPUs (AMD EPYC)."]}